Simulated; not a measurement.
{"formula": "VFeCoAl", "space_group": "F-43m", "property": "orbital make-up of the electronic states", "method": {"name": "r²SCAN, with Löwdin's projections of the states", "program": "our DFT code", "known_error": "In our tests on 61 crystals, our DFT code and VASP agreed within 0.05 eV on a centre and 1 point on a share nine times in ten, but another choice of orbitals often changes a share by 10 to 60% of itself, and typically moves a centre by 0.1 eV, or by 0.3 for an early metal's d and 0.7 for a metal's p."}, "notes": ["Our DFT code projects the states on free atoms' orbitals, made orthogonal by Löwdin's method, and our own script averages over energy, so counts and shares are approximate.", "A shell's centre is the mean energy of the middle 80% of its filled states, over all its element's atoms, and its marks are the means around their 10% and 90% points. Its count includes its share of the bonds, so a formally empty shell has one too.", "Energies are from the Fermi level, and states are counted down to −12 eV, or −17 for V 3d and Al 3p. A shell may have gaps between its marks, so its centre is a mean and needn't be a level. Weight in a distant band can pull a mark far out, and the centre too.", "Densities of states are of both spins, and are converged to about 5%, except beside narrow peaks and in dips. Those at the Fermi level are averaged over about 0.1 eV, so beside a steep edge they take in its tail.", "The rest of the states lies in shells that aren't named, such as most elements' outer s, or in no orbital, as between the atoms. Most metals' empty p shells aren't projected on, so their neighbours' counts and shares take in part of that weight.", "The remaining notes are on the crystal's structure and ground state.", "r²SCAN puts the magnetic metals Cr, Fe and Co too low in energy beside many of their compounds, so one that has been made can seem unstable, most of all where that element is among its competing phases.", "r²SCAN can give a metal moments that are too large, or that the real one lacks, and can choose the wrong order."], "caution": "The crystal's structure or ground state is in some doubt; see the notes after the results.", "values": {"filled_shells": {"V 3d": {"electrons_per_atom": 3.9, "centre_eV": -2.54, "lower_mark_eV": -4.8, "upper_mark_eV": -1.1}, "Fe 3d": {"electrons_per_atom": 7.0, "centre_eV": -2.14, "lower_mark_eV": -4.1, "upper_mark_eV": -0.9}, "Co 3d": {"electrons_per_atom": 7.9, "centre_eV": -2.63, "lower_mark_eV": -4.3, "upper_mark_eV": -1.1}, "Al 3p": {"electrons_per_atom": 2.7, "centre_eV": -3.74, "lower_mark_eV": -6.3, "upper_mark_eV": -1.4}}, "states_at_the_fermi_level_per_eV_per_atom": 0.35, "mean_states_per_eV_per_atom_in_ranges_from_the_fermi_level": {"−1.5 to 0 eV": 0.84, "−0.3 to 0 eV": 0.3, "0 to 0.3 eV": 0.47, "0 to 1.5 eV": 1.07}, "shares_at_the_fermi_level_percent": {"V 3d": 33, "Co 3d": 26, "Fe 3d": 24, "Al 3p": 9, "the rest": 7}, "states_at_the_fermi_level_per_eV_per_atom_of_its_element": {"V 3d": 0.45, "Fe 3d": 0.34, "Co 3d": 0.37, "Al 3p": 0.13}}, "structure": {"cell": {"a": 5.732}, "sites": [["V", "4a", 0, 0, 0], ["Fe", "4c", 0.25, 0.25, 0.25], ["Co", "4d", 0.75, 0.75, 0.75], ["Al", "4b", 0.5, 0.5, 0.5]], "relaxed_in": "r²SCAN", "starting_structure": "a calculated one from the Materials Project"}, "ground_state": {"method": "r²SCAN", "program": "our DFT code", "energy_above_hull_meV_per_atom": 11, "magnetic_order": "antiferromagnetic"}, "notes_on_the_results": {"notes": ["Within 1.5 eV of the Fermi level the density of states, per eV and atom and averaged over about 0.1 eV, is highest (1.74) at +1.15 eV. Within 1.5 eV of the Fermi level it is lowest (0.27) at −0.25 eV.", "The remaining notes are on the crystal's structure and ground state.", "In its magnetic order, a distortion strains the crystal by up to 2.2%, which is averaged out in the structure that is given."]}, "run_times": {"this_property": ["Our DFT code, r²SCAN single point with density of states (8 atoms, 567 k-points, 3,072-point k-mesh for the density of states, spin-polarised): 62 s on 16 vCPUs (AMD EPYC)."]}}